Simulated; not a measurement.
{"formula": "Cu2Ga2Te3Se", "space_group": "C2", "property": "quasiparticle band gap", "method": {"name": "G₀W₀ from r²SCAN with the DFT code's correction for the incomplete basis, without phonons or spin–orbit coupling, but for the values that name the coupling", "program": "The DFT code, with the basis correction from", "known_error": "In our tests on 40 compounds of Cu, G₀W₀ from r²SCAN with the basis correction and the self-energy's diagonal alone missed 26 measured band gaps by 0.3 eV on average (by 14% in the median) and by 0.8 at worst, and was too wide in 6 and too narrow in 20. It lay from 0.19 eV below to 0.78 eV above the 14 measured optical gaps, which excitons can lower, and differed from them by 7% in the median. Spin–orbit coupling was included in those tests."}, "notes": ["For the gap with spin–orbit coupling, each band edge is moved as the coupling moves it in r²SCAN."], "values": {"band_gap_eV": 1.35, "gap_type": "direct", "valence_top_at": "Γ", "conduction_bottom_at": "Γ", "least_direct_gap_eV": 1.35, "numerical_error_eV": 0.25, "quasiparticle_weight_at_valence_top": 0.72, "quasiparticle_weight_at_conduction_bottom": 0.77, "gap_between_the_same_states_in_r²SCAN_eV": 0.71, "gap_between_the_same_states_with_bare_exchange_eV": 8.0, "band_gap_with_spin_orbit_eV": 1.22, "least_direct_gap_with_spin_orbit_eV": 1.22}, "structure": {"cell": {"a": 13.085, "b": 5.904, "c": 5.892, "beta": 116.36}, "sites": [["Cu", "4c", 0.1189, 0, 0.8558], ["Ga", "4c", 0.1216, 0.4752, 0.3824], ["Te", "2a", 0, 0.7449, 0], ["Te", "4c", 0.2497, 0.736, 0.7633], ["Se", "2b", 0, 0.2322, 0.5]], "relaxed_in": "r²SCAN+rVV10", "starting_structure": "a calculated one from the Open Quantum Materials Database"}, "ground_state": {"method": "r²SCAN+rVV10", "program": "dft", "energy_above_hull_meV_per_atom": 12, "band_gap_eV": 0.69, "band_gap_with_spin_orbit_eV": 0.56, "magnetic_order": "none"}, "notes_on_the_results": {"notes": ["G₀W₀ starts from r²SCAN without rVV10, whose gap on this structure is 0.71 eV.", "On 72 k-points, with the screening and the empty bands cut off at 100 eV, G₀W₀'s gap is an unconverged 1.05 eV between the final edge states. Extrapolating the mesh, from 32 and 72 points, changes that by +0.05 eV. The DFT code's own correction for the incomplete basis, taken from two further runs on that finer mesh, one without it and one with it and with the program's own choice of bands and screening cutoff, changes it by +0.26 eV. The numerical error is about ±0.25 eV, mostly from the basis. The basis's share of that error isn't measured for this crystal, but is taken as 40% of the correction, and at least 0.25 eV.", "The compact d levels of Cu converge very slowly with the basis in GW, so where they form a band edge, the gap rests on the DFT code's correction for that basis, and may be off by a few tenths of an eV.", "As is usual, this G₀W₀ takes only the self-energy's diagonal, and linearises the quasiparticle equation. The weights Z are from the runs without the basis correction.", "The DFT code gives the quasiparticle levels and their correction for the basis, and our own scripts extrapolate them in k-points and interpolate them onto a denser mesh of k-points."]}, "run_times": {"this_property": ["G₀W₀@r²SCAN quasiparticle energies with their ground state (8 atoms, 32 k-points, 527 bands, 100 eV screening cutoff): 22 s on 16 vCPUs (AMD EPYC).", "G₀W₀@r²SCAN quasiparticle energies with their ground state (8 atoms, 72 k-points, 527 bands, 100 eV screening cutoff): 29 s on 60 vCPUs (Intel Xeon).", "r²SCAN+rVV10 single point with band energies, 2 runs (8 atoms, 135 k-points): 17 s (bands at 1 k-point) and 24 s (bands at 29 k-points) on 4 vCPUs (AMD EPYC).", "G₀W₀@r²SCAN quasiparticle energies without the basis correction, with their ground state (8 atoms, 72 k-points, 527 bands, 100 eV screening cutoff): 4.2 min on 4 vCPUs (Intel Xeon).", "G₀W₀@r²SCAN quasiparticle energies with the basis correction, with their ground state (8 atoms, 72 k-points, 340 bands, 100 eV screening cutoff): 3.9 min on 4 vCPUs (Intel Xeon).", "r²SCAN single point, 2 runs (8 atoms): 8 s (48 k-points) and 16 s (200 k-points) on 4 vCPUs (AMD EPYC).", "r²SCAN single point with band energies, 2 runs (8 atoms, 135 k-points): 35 s (bands at 179 k-points) and 41 s (bands at 5 k-points) on 4 vCPUs.", "r²SCAN+SOC single point with band energies (8 atoms, 75 k-points, with a search for the band edges over many further k-points): 16 s on 16 vCPUs (AMD EPYC).", "r²SCAN single point with band energies (8 atoms, 135 k-points, bands at 1 k-point): 15 s on 4 vCPUs (AMD EPYC).", "Together these used 82 vCPU-minutes."]}}